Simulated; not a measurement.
{"formula": "Ti3Ni2Cu", "space_group": "Cmmm", "property": "magnetic ground state among collinear orders", "method": {"name": "r²SCAN", "program": "dft", "known_error": "On metals with no moment on V to Ni or in an f shell in our tests, it told rightly whether a magnet has a net moment or is an antiferromagnet in 4 of 7, gave moments to 7 of 18 that have no magnetic order, and made weak magnets' moments several times too large. Its competing phases and elements may have used any of our builds. Put on one zero, their energies agreed within 0.13 meV per atom in nine of ten, but about one magnetic run in fifty ended in another state."}, "notes": ["The moments are spins alone, and a site's is that within a sphere whose radius is about 0.4 of its atom's shortest bond.", "A label such as Ti2 counts that element's sites, in the structure's order.", "Plain r²SCAN's moments in the antiferromagnetic metals that we tested were about right where the measured ones are large, but 1 to 2 μB too high where those are about 2 μB or less. Plain r²SCAN also gives moments, small or large, to many metals that have no magnetic order."], "caution": "Some of these results are doubtful; see the notes after them.", "structure": {"cell": {"a": 4.226, "b": 12.886, "c": 3.025}, "sites": [["Ti", "2a", 0, 0, 0], ["Ti", "4i", 0, 0.3255, 0], ["Ni", "4j", 0, 0.1503, 0.5], ["Cu", "2c", 0.5, 0, 0.5]], "relaxed_in": "r²SCAN", "starting_structure": "a calculated one from the Alexandria database"}, "values": {"magnetic_order": "antiferromagnetic", "kind_of_order_is_decided_in_this_method": false, "net_moment_μB_per_formula_unit": 0.0, "site_moments_μB": {"Ti2": [0.6, -0.6], "Ni": [0.16, -0.16]}, "list_of_orders": [{"order": "the ground state's order (spins opposed in none of the Ti2–Ti2 pairs at 2.88 Å, none at 3.01 Å and all at 4.53 Å)", "energy_meV_per_magnetic_atom": -2.9}, {"order": "parallel spins", "energy_meV_per_magnetic_atom": 0}, {"order": "spins opposed in none of the Ti2–Ti2 pairs at 2.88 Å, half at 3.01 Å and none at 4.53 Å", "energy_meV_per_magnetic_atom": 2.8}, {"order": "spins opposed in none of the Ti2–Ti2 pairs at 2.88 Å, all at 3.01 Å and none at 4.53 Å (0.4 μB on Ti)", "energy_meV_per_magnetic_atom": 16.1}, {"order": "spins opposed in all of the Ti2–Ti2 pairs at 2.88 Å, none at 3.01 Å and none at 4.53 Å (0.2 μB on Ti)", "energy_meV_per_magnetic_atom": 35}]}, "ground_state": {"method": "r²SCAN", "program": "dft", "energy_above_hull_meV_per_atom": 74}, "notes_on_the_results": {"notes": ["By their coarse meshes of k-points, the list's energies can be several meV off.", "The magnetic order is undecided, since the lowest states are too close to rank with confidence. One of them has a net moment of 1.8 μB per formula unit, and the values are for another. Spins are parallel out to 4.23 Å, and opposed in all of the Ti2–Ti2 pairs at 4.50 Å and in none at 5.20 Å. The spins form (010) layers 1.9 to 4.5 Å apart, two up and two down.", "This is the lowest state found from 14 collinear starts. The list's distances and energies, per magnetic atom, are from rougher runs with fewer k-points, on the structure relaxed from parallel spins. With the two compared states relaxed and with the full k-points, this state lies 2.3 meV per magnetic atom below parallel spins. The list leaves out further states, from +17.0 up. The atoms that count as magnetic here are 2/3 of the Ti."]}}